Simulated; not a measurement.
{"formula": "Hf6CN", "space_group": "P-31c", "property": "electric field gradients and quadrupole couplings", "method": {"name": "r²SCAN", "program": "dft", "known_error": "In our tests on 74 crystals, 83 quadrupole couplings of various elements lay typically 10% from the measured ones, and within 25% four times in five, though small ones can be far off."}, "notes": ["The gradients are for atoms at rest. Vzz is the tensor's principal value of largest size. A coupling is the size of eQVzz/h, for the isotope's tabulated quadrupole moment Q (Stone, IAEA, INDC(NDS)-0833, 2021).", "Spin–orbit coupling is left out, which can move the gradients at and beside Hf. In our tests it moved some heavy elements' by next to nothing, and Bi's in Bi₂Se₃ by over half."], "caution": "Some of these results are doubtful; see the notes after them.", "structure": {"cell": {"a": 5.606, "c": 10.436}, "sites": [["Hf", "12i", 0.0119, 0.3327, 0.124], ["C", "2c", "1/3", "2/3", 0.25], ["N", "2b", 0, 0, 0]], "relaxed_in": "r²SCAN", "starting_structure": "a calculated one from the Alexandria database"}, "values": {"sites": {"Hf": {"Vzz_1e21_V_per_m2": -26.6, "asymmetry": 0.2, "isotope": "177Hf", "quadrupole_coupling_size_MHz": 2167, "highest_NQR_line_MHz": 462}, "C": {"Vzz_1e21_V_per_m2": -0.13, "asymmetry": 0.0}, "N": {"Vzz_1e21_V_per_m2": -0.14, "asymmetry": 0.0, "Vzz_axis": "along c", "isotope": "14N", "quadrupole_coupling_size_MHz": 0.067, "highest_NQR_line_MHz": 0.05}}}, "ground_state": {"method": "r²SCAN", "program": "dft", "energy_above_hull_meV_per_atom": 61, "magnetic_order": "none"}, "notes_on_the_results": {"notes": ["At N, a coarser mesh of k-points changes the gradient by 6%.", "By Löwdin's projections, N's p orbital along the axis of Vzz holds 1.41 electrons, and the two across it 1.40 each on average. These counts move charge from anions to cations, so they compare only between sites with like neighbours, and to about 0.03 electron. In our tests an imbalance of under 0.2 electron followed the gradient poorly.", "At Hf and C, a coarser mesh of k-points may change the gradient by up to a quarter, or by 0.04 × 10²¹ V/m² where it is small."]}, "run_times": {"this_property": ["r²SCAN single point with electric field gradients, 2 runs (16 atoms): 16 s (405 k-points) and 28 s (726 k-points) on 16 vCPUs (AMD EPYC).", "r²SCAN single point (16 atoms, 405 k-points): 22 s on 16 vCPUs (AMD EPYC).", "Together these used 18 vCPU-minutes."]}}